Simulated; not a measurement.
{"formula": "SrCaHf2O6", "space_group": "Imm2", "property": "infrared spectrum", "method": {"name": "r²SCAN, from the harmonic vibrations at Γ and the Born charges", "program": "dft", "known_error": "In our tests of r²SCAN on 200 measured infrared and Raman lines of 41 crystals, half of the frequencies were within 1.6% and nine in ten within 7%, soft ones worst, but no intensity was compared with a measurement."}, "notes": ["By symmetry, the optical modes are 4A2, seen in Raman spectra alone; and 8A1 + 7B1 + 8B2, seen in both Raman and infrared spectra.", "Only a few kinds of bond are examined in naming a mode's motion, so it may also stretch others.", "The lines are at their harmonic, transverse frequencies. Stability away from Γ wasn't calculated. Intensities are areas, averaged over directions and for a mole of the formula as it's written. A relative one has the largest as 100, and is null where symmetry forbids the line. Brackets give the direction of the field that is absorbed. Only the main shares of the kinetic energy are given.", "The values leave out spin–orbit coupling.", "The remaining notes are on the crystal's structure and ground state.", "The gap in r²SCAN is typically 20 to 30% too narrow, by our tests."], "caution": "Some of these results are doubtful; see the notes after them.", "values": {"infrared_active_lines": 23, "strongest_line_cm-1": 264, "its_intensity_km_per_mol": 1627, "total_intensity_km_per_mol": 10966, "highest_polar_longitudinal_frequency_cm-1": 817, "lines": [{"frequency_cm-1": 39, "symmetry": "B1 (∥ a)", "relative_intensity": 31, "raman_active": true, "kinetic_energy": "O 56%, Ca 43%"}, {"frequency_cm-1": 105, "symmetry": "A2", "relative_intensity": null, "raman_active": true, "kinetic_energy": "O 100%"}, {"frequency_cm-1": 112, "symmetry": "B1 (∥ a)", "relative_intensity": 8, "raman_active": true, "kinetic_energy": "Sr 68%, O 24%"}, {"frequency_cm-1": 141, "symmetry": "B2 (∥ b)", "relative_intensity": 4, "raman_active": true, "kinetic_energy": "Sr 83%"}, {"frequency_cm-1": 165, "symmetry": "A1 (∥ c)", "relative_intensity": 0, "raman_active": true, "kinetic_energy": "Sr 77%, Hf 21%"}, {"frequency_cm-1": 176, "symmetry": "B2 (∥ b)", "relative_intensity": 21, "raman_active": true, "kinetic_energy": "Hf 53%, Ca 29%, O 16%"}, {"frequency_cm-1": 186, "symmetry": "B1 (∥ a)", "relative_intensity": 2, "raman_active": true, "kinetic_energy": "O 70%, Ca 18%"}, {"frequency_cm-1": 194, "symmetry": "B2 (∥ b)", "relative_intensity": 67, "raman_active": true, "kinetic_energy": "Ca 60%, O 29%"}, {"frequency_cm-1": 199, "symmetry": "A1 (∥ c)", "relative_intensity": 25, "raman_active": true, "kinetic_energy": "Hf 76%"}, {"frequency_cm-1": 205, "symmetry": "B1 (∥ a)", "relative_intensity": 20, "raman_active": true, "kinetic_energy": "O 47%, Ca 27%, Hf 23%"}, {"frequency_cm-1": 212, "symmetry": "A2", "relative_intensity": null, "raman_active": true, "kinetic_energy": "Hf 81%, O 19%"}, {"frequency_cm-1": 214, "symmetry": "A1 (∥ c)", "relative_intensity": 4, "raman_active": true, "kinetic_energy": "Ca 82%, Hf 15%"}, {"frequency_cm-1": 231, "symmetry": "B1 (∥ a)", "relative_intensity": 75, "raman_active": true, "kinetic_energy": "O 91%"}, {"frequency_cm-1": 261, "symmetry": "A2", "relative_intensity": null, "raman_active": true, "kinetic_energy": "O 82%, Hf 18%"}, {"frequency_cm-1": 261, "symmetry": "B2 (∥ b)", "relative_intensity": 63, "raman_active": true, "kinetic_energy": "Hf 60%, O 37%"}, {"frequency_cm-1": 264, "symmetry": "A1 (∥ c)", "relative_intensity": 100, "raman_active": true, "kinetic_energy": "O 75%, Hf 21%"}, {"frequency_cm-1": 305, "symmetry": "A1 (∥ c)", "relative_intensity": 9, "raman_active": true, "kinetic_energy": "O 95%"}, {"frequency_cm-1": 338, "symmetry": "A1 (∥ c)", "relative_intensity": 23, "raman_active": true, "kinetic_energy": "O 95%"}, {"frequency_cm-1": 402, "symmetry": "B1 (∥ a)", "relative_intensity": 0, "raman_active": true, "kinetic_energy": "O 98%"}, {"frequency_cm-1": 410, "symmetry": "B2 (∥ b)", "relative_intensity": 0, "raman_active": true, "kinetic_energy": "O 99%"}, {"frequency_cm-1": 443, "symmetry": "A1 (∥ c)", "relative_intensity": 0, "raman_active": true, "kinetic_energy": "O 100%"}, {"frequency_cm-1": 512, "symmetry": "B2 (∥ b)", "relative_intensity": 63, "raman_active": true, "kinetic_energy": "O 99%", "motion": "stretches Hf–O"}, {"frequency_cm-1": 530, "symmetry": "B1 (∥ a)", "relative_intensity": 87, "raman_active": true, "kinetic_energy": "O 99%", "motion": "stretches Hf–O"}, {"frequency_cm-1": 566, "symmetry": "A1 (∥ c)", "relative_intensity": 65, "raman_active": true, "kinetic_energy": "O 99%", "motion": "stretches Hf–O"}, {"frequency_cm-1": 588, "symmetry": "B2 (∥ b)", "relative_intensity": 3, "raman_active": true, "kinetic_energy": "O 100%", "motion": "stretches Hf–O"}, {"frequency_cm-1": 599, "symmetry": "A2", "relative_intensity": null, "raman_active": true, "kinetic_energy": "O 100%", "motion": "stretches Hf–O"}, {"frequency_cm-1": 816, "symmetry": "B2 (∥ b)", "relative_intensity": 0, "raman_active": true, "kinetic_energy": "O 100%", "motion": "stretches Hf–O"}]}, "structure": {"cell": {"a": 5.761, "b": 8.043, "c": 5.729}, "sites": [["Sr", "2a", 0, 0, 0], ["Ca", "2b", 0, 0.5, 0.0335], ["Hf", "4d", 0, 0.2501, 0.5109], ["O", "2a", 0, 0, 0.4262], ["O", "2b", 0, 0.5, 0.618], ["O", "8e", 0.2414, 0.303, 0.2502]], "relaxed_in": "r²SCAN", "starting_structure": "a calculated one, made by putting other elements into a structure from the Materials Project or the Crystallography Open Database and relaxing it with the learned potential PET-OMat"}, "ground_state": {"method": "r²SCAN", "program": "dft", "energy_above_hull_meV_per_atom": 20, "magnetic_order": "none"}, "notes_on_the_results": {"notes": ["The second strongest line, at 530 cm⁻¹, is 87% as strong as the strongest, so a small error could make them change places.", "The Born charges, as means over directions and each element's atoms, are 2.48 for Sr, 2.46 for Ca, 5.56 for Hf and −2.67 for O. A line's dipole needn't follow from the mean Born charges, since their principal values run from −4.39 to −1.66 for O.", "The polar mode at 39 cm⁻¹ is so soft that a small error in the forces would move it far."]}, "run_times": {"this_property": ["r²SCAN DFPT Γ-point phonons, permittivity and Born charges with their ground state (10 atoms, 4×4×4 k-mesh, further k-points of its own for the field's response): 30 s on 16 vCPUs (AMD EPYC)."]}}